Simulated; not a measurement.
{"formula": "Sr2Pt8As", "space_group": "Amm2", "property": "relaxed structure and formation energy", "method": {"name": "r²SCAN", "program": "our DFT code", "known_error": "On alloys and other crystals with few anions or none in our tests, it missed measured formation enthalpies by 0.05 eV per atom and volumes by 1.5% on average. Its competing phases and elements may have used any of our builds. Put on one zero, their energies agreed within 0.13 meV per atom in nine of ten, but about one magnetic run in fifty ended in another state."}, "notes": ["A learned potential took the relaxation's first steps, and DFT finished it. No distortion of lower symmetry was looked for, except any that an order of spins or orbitals brings, so the crystal may be unstable against one.", "The values with spin–orbit coupling rest on a further run, with no atom moved. All the others leave it out. In our tests on six compounds, our DFT code and VASP differed by 0.01 eV per atom on average in the coupling's effect on the formation energy.", "The hull is built from a list of measured and predicted phases of these elements, in the same method. Most of those were relaxed by a learned potential and then loosely by DFT, which in a few left the potential's cell as it was.", "In our tests the cohesive energies of 22 transition metals missed by 0.4 eV per atom on average, and a compound carries its elements' errors in proportion.", "The states at the Fermi level are averaged over about 0.1 eV.", "A label such as Pt1 counts that element's sites, in the structure's order.", "The formation energy is relative to fcc Sr (ferromagnetic in r²SCAN, unlike the real metal; the moments lower that metal by about 8 meV per Sr atom), fcc Pt and black As (not its usual form).", "Our list of phases has no other structure of this formula, so none was compared."], "structure": {"cell": {"a": 4.26, "b": 17.853, "c": 5.51}, "sites": [["Sr", "4d", 0, 0.1224, 0], ["Pt", "2a", 0, 0, 0.4949], ["Pt", "2b", 0.5, 0, 0.1546], ["Pt", "4d", 0, 0.2021, 0.4989], ["Pt", "4e", 0.5, 0.1133, 0.4972], ["Pt", "4e", 0.5, 0.249, 0.2455], ["As", "2b", 0.5, 0, 0.7333]], "relaxed_in": "r²SCAN", "before_relaxation": {"source": "a calculated one, made by putting other elements into a structure from the Materials Project or the Crystallography Open Database and relaxing it with the learned potential PET-OMat", "space_group": "Amm2", "cell": {"a": 4.274, "b": 18.064, "c": 5.564}, "sites": [["Sr", "4d", 0, 0.1233, 0], ["Pt", "2a", 0, 0, 0.4924], ["Pt", "2b", 0.5, 0, 0.1569], ["Pt", "4d", 0, 0.2022, 0.499], ["Pt", "4e", 0.5, 0.1133, 0.4959], ["Pt", "4e", 0.5, 0.2494, 0.2475], ["As", "2b", 0.5, 0, 0.7352]]}}, "values": {"formation_energy_eV_per_atom": -0.712, "energy_above_hull_meV_per_atom": 0, "cohesive_energy_eV_per_atom": 5.43, "band_gap_eV": 0.0, "states_at_fermi_level_per_eV_per_atom": 0.46, "unenhanced_sommerfeld_coefficient_mJ_per_K2_per_mol_of_atoms": 1.09, "density_g_per_cm3": 14.35, "volume_Å3_per_atom": 19.05, "magnetic_order": "none", "formation_energy_with_spin_orbit_eV_per_atom": -0.675, "band_gap_with_spin_orbit_eV": 0.0, "states_at_fermi_level_with_spin_orbit_per_eV_per_atom": 0.49, "dimensions_of_bonding": 3, "is_polar": true, "nearest_neighbours_Å": {"Pt–As": 2.32, "Pt–Pt": 2.66, "Sr–Pt": 3.1}, "neighbours": {"Sr": "15 Pt at 3.10 to 3.54 Å and 2 As at 3.39 Å", "Pt1": "2 As at 2.50 Å (117° apart), 6 Pt (2 at 2.84 and 4 at 2.94 Å) and 4 Sr (2 at 3.49 and 2 at 3.54 Å)", "Pt2": "1 As at 2.32 Å, 4 Pt (2 at 2.77 and 2 at 2.84 Å) and 4 Sr at 3.17 Å", "Pt3": "8 Pt (6 at 2.66 to 2.68 and 2 at 3.24 Å) and 3 Sr (1 at 3.10, 1 at 3.11 and 1 at 3.13 Å)", "Pt4": "1 As at 2.40 Å, 7 Pt at 2.66 to 2.94 Å and 4 Sr (2 at 3.47 and 2 at 3.50 Å)", "Pt5": "8 Pt at 2.67 to 2.81 Å and 4 Sr (2 at 3.39 and 2 at 3.43 Å) [icosahedron]", "As": "5 Pt (1 at 2.32, 2 at 2.40 and 2 at 2.50 Å) and 4 Sr at 3.39 Å"}, "lowest_mixture_of_other_formulas": [{"formula": "Sr2Pt7", "space_group": "R-3m", "share_of_atoms": 0.5, "formation_energy_eV_per_atom": -0.725, "structure_is_from": "Alexandria"}, {"formula": "SrPt5", "space_group": "P6/mmm", "share_of_atoms": 0.333, "formation_energy_eV_per_atom": -0.601, "structure_is_from": "the Materials Project"}, {"formula": "SrPt4As6", "space_group": "C2/c", "share_of_atoms": 0.167, "formation_energy_eV_per_atom": -0.769, "structure_is_from": "the Materials Project"}], "energy_above_that_mixture_meV_per_atom": -21}, "notes_on_the_results": {"notes": ["The relaxed crystal is itself among the listed phases, one built by analogy with a form of Gd₂Pt₈As.", "No lower state came from starting with parallel spins."]}, "run_times": {"relaxation_and_ground_state": ["The learned potential PET-MAD, first guess at the structure, which DFT may not use (11 atoms): 15 s on 4 vCPUs (AMD EPYC).", "Our DFT code, r²SCAN single point, 5 runs (11 atoms): from 18 s (48 k-points, spin-polarised) to 54 s (432 k-points) on 4 vCPUs (AMD EPYC), summing to 2.7 min.", "Our DFT code, r²SCAN relaxation (11 atoms, 224 k-points, 5 steps): 18 s on 16 vCPUs (AMD EPYC).", "Our DFT code, r²SCAN single point with band energies (11 atoms, 240 k-points, bands at 182 k-points): 23 s on 16 vCPUs (AMD EPYC).", "Our DFT code, r²SCAN single point with density of states (11 atoms, 96 k-points, 768-point k-mesh for the density of states): 20 s on 16 vCPUs (AMD EPYC).", "Our DFT code, r²SCAN+SOC single point with density of states (11 atoms, 96 k-points, 768-point k-mesh for the density of states): 56 s on 16 vCPUs (AMD EPYC).", "Together these used 43 vCPU-minutes."]}}